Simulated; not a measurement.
{"formula": "Y2Cu(SO4)2(TeO3)2", "space_group": "P-1", "property": "pair of antisites", "of": {"defect": "Te and Y on each other's sites", "charge": 0}, "method": {"name": "r²SCAN supercell, relaxed in a fixed cell", "program": "dft", "known_error": "It wasn't checked against measurement; in our tests larger cells changed it by up to 0.52 eV, and may change it by more where the two atoms aren't neighbours or leave their sites."}, "notes": ["Two nearby atoms of unlike elements, from among Cu, Te and Y, were exchanged in an antiferromagnetic supercell of 126 atoms that repeats every 11.9 Å, and all atoms were relaxed in the fixed cell.", "Only the neutral defect was calculated, though in a crystal with a gap a charged one may cost less.", "The values leave out spin–orbit coupling.", "The remaining notes are on the crystal's structure and ground state.", "r²SCAN can choose the wrong magnetic order, or give one to a crystal that really has none."], "caution": "The crystal's structure or ground state is in some doubt; see the notes after the results.", "structure": {"cell": {"a": 5.162, "b": 7.847, "c": 8.132, "alpha": 62.34, "beta": 74.11, "gamma": 85.26}, "sites": [["Y", "2i", 0.0673, 0.2505, 0.5206], ["Cu", "1a", 0, 0, 0], ["Te", "2i", 0.4925, 0.7279, 0.1528], ["S", "2i", 0.2568, 0.7461, 0.7507], ["O", "2i", 0.1477, 0.5842, 0.7391], ["O", "2i", 0.1415, 0.7436, 0.937], ["O", "2i", 0.1773, 0.9212, 0.5935], ["O", "2i", 0.2528, 0.928, 0.1562], ["O", "2i", 0.2542, 0.56, 0.3885], ["O", "2i", 0.2705, 0.1864, 0.7568], ["O", "2i", 0.4473, 0.2606, 0.2861]], "relaxed_in": "r²SCAN", "starting_structure": "a measured one from the Crystallography Open Database"}, "values": {"energy_to_exchange_two_nearby_atoms_eV": 2.24}, "ground_state": {"method": "r²SCAN", "program": "dft", "energy_above_hull_meV_per_atom": 0, "magnetic_order": "antiferromagnetic"}, "notes_on_the_results": {"notes": ["The cheapest pair is Te–Y (3.40 Å), whose exchange takes 2.24 eV.", "The mean distance to the atoms that were nearest to each site goes from 1.90 to 2.25 Å with Y on Te's site (3 O, which end at 2.07 to 2.36 Å) and from 2.39 to 2.47 Å with Te on Y's site (8 O, which end at 1.90 to 3.03 Å). Those atoms are each site's nearest before the swap, and needn't be so afterwards. The distances that shorten by 0.4 Å or more, to under 3.6 Å, are 1 O–Te from 2.34 to 1.90 Å, 1 O–Y from 2.89 to 2.47 Å, 1 O–Te from 2.49 to 1.97 Å, 1 O–Y from 3.31 to 2.66 Å, 1 O–Y from 3.46 to 2.97 Å, 1 O–O from 3.47 to 3.04 Å and 1 more, which may include new bonds.", "The crystal's gap in r²SCAN is 1.69 eV, and the swap leaves no level deep in it, and no free electrons or holes. Its empty levels lie down to about 0.1 eV under the conduction band, and its filled levels lie up to about 0.1 eV above the valence band.", "A learned potential (PET-OMat) gave DFT its first guesses, and found no other low minimum by pushing the atoms around this pair, leaving aside any in which it goes back. Also relaxed: Te–Y (3.89 Å), 0.19 eV higher; Cu–Y (3.38 Å), 0.38 eV higher. Further pairs were relaxed only with that potential, which puts Cu–Te (3.31 Å) and Cu–Te (3.11 Å) higher, though it can misrank them.", "The remaining notes are on the crystal's structure and ground state.", "Without a U, the gap in r²SCAN of a compound with moments on an open d shell can be several times too narrow."]}, "run_times": {"this_property": ["The learned potential PET-OMat, relaxations of a supercell with an antisite pair (126 atoms, 5 defect positions): 4.8 min on 16 vCPUs (AMD EPYC).", "r²SCAN relaxation in a fixed cell, 4 runs (126 atoms, 8 k-points, spin-polarised): from 2.2 min (8 steps) to 5.5 min (7 steps) on 16 vCPUs, summing to 17 min.", "r²SCAN single point, 4 runs (spin-polarised): from 20 s (42 atoms, 36 k-points) to 2.0 min (126 atoms, 12 k-points) on 16 vCPUs (AMD EPYC), summing to 3.8 min.", "Together these used 6.9 vCPU-hours.", "Its runs, timed or not, include those on the perfect crystal."]}}